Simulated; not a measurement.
{"formula": "ZnInGaO4", "space_group": "R3m", "property": "point defect", "of": {"defect": "Ge on In's site"}, "method": {"name": "HSE06 supercell at one k-point, with the atoms relaxed from where r²SCAN left them after a search in PBEsol, and corrected for its size, with r²SCAN's changes of energy in a larger supercell of 175 atoms", "program": "VASP 6.6.1, with our DFT code for the band gap and the permittivities, and pydefect 0.10.1 for the correction", "known_error": "Twenty donors' levels were 0.13 eV from measured ones on average, but the eight deeper than 0.1 eV were 0.3 off and the worst 1.2; those tests had no larger supercell and no relaxation in the hybrid. This method failed a later check on impurities of many sorts, though it would have passed without the cases in Ge. It missed 11 of 52 measured levels, and we allowed at most a fifth. With each missed one put at a band edge, it was off by 17% of the gap on average, and a guess of mid-gap by 24%. That leaves out 54 more, which it hadn't settled or hadn't been run for. Of the 33 in hosts other than Ge it missed 2, and was off by 9%, against that guess's 24%."}, "notes": ["Charges from +1 to −1 were calculated, in a supercell of 63 atoms whose images lie 9.9 Å apart. There, at one mean-value k-point, away from Γ, VASP relaxed 13 defect structures with PBEsol, and then, with r²SCAN, the best at each charge that the defect held. A relaxation stops, often at its first step in the second functional, once it is predicted to gain under 4 meV more in the first or 8 meV in the second, and that gain is counted. One that runs out of steps may have up to 50 meV left. The size correction (after Kumagai and Oba) uses a static permittivity of 9.4 to 13.0 by axis.", "Only the nearest neighbours are listed, so longer bonds may be left out.", "The remaining notes are on the crystal's structure and ground state.", "The gap of an oxide of Zn, Cd, In or tetravalent Sn in r²SCAN is often half the real one."], "caution": "Some of these results are doubtful; see the notes after them.", "values": {"host_band_gap_eV": 3.03, "stable_charges": [1, 0], "transition_levels": [{"charges": "+1/0", "above_valence_band_eV": 3.0, "below_conduction_band_eV": 0.03, "kind": "shallow donor"}]}, "structure": {"cell": {"a": 3.311, "c": 25.764}, "sites": [["Zn", "3a", 0, 0, 0], ["In", "3a", 0, 0, 0.2157], ["Ga", "3a", 0, 0, 0.4316], ["O", "3a", 0, 0, 0.0977], ["O", "3a", 0, 0, 0.3553], ["O", "3a", 0, 0, 0.5074], ["O", "3a", 0, 0, 0.9235]], "relaxed_in": "r²SCAN", "starting_structure": "a calculated one from the Materials Project"}, "ground_state": {"method": "r²SCAN", "program": "our DFT code", "energy_above_hull_meV_per_atom": 22, "magnetic_order": "none"}, "notes_on_the_results": {"notes": ["VASP then relaxed the perfect cell and three of the defect's structures in HSE06, on the same lattice. The perfect cell's atoms moved by up to 0.02 Å, which gained 0.02 eV, and the defect's structures were given the same moves beforehand. The valence-band top is the perfect cell's highest level, moved by r²SCAN's step from its k-point to the true top. The gap of 3.03 eV is HSE06's by our DFT code on r²SCAN's structure, plus the 0.02 eV by which relaxing widened it at the cell's k-point.", "With r²SCAN, VASP also relaxed the states that are stable or nearly so in a larger supercell, of 175 atoms whose images lie 12.8 Å apart, and corrected them likewise. That changed their energies by −0.06 eV at +1. HSE06 wasn't run in that cell, and its energies at those charges are given the same changes.", "As the Fermi level rises through the gap, the defect's charge goes from +1 to 0. (+1/0) is shallow: no deeper state of its electron was found, and a hydrogen-like model with a calculated band mass of 0.23 free-electron masses binds it by roughly 0.029 eV. No negative state was found to be stable in the gap.", "Counting from the valence-band top, the study from r²SCAN's energies, in HSE06's gap of 3.01 eV on r²SCAN's structure, has (+1/0) shallow, about 0.029 eV from the conduction-band bottom by a hydrogen-like model.", "At a charge of +1, it has 6 O at 1.95 to 1.98 Å, where In had 6 O at 2.18 Å.", "In HSE06 some of the charge is in a band at a charge of 0, so that state is left out.", "The defect's own relaxation in HSE06 gained 0.01 eV at +1 and 0.02 eV at −1.", "At a charge of −1 the extra electrons spread widely from each of the search's usual starting structures that settled in PBEsol, whose conduction band lies too low. So four distorted starting structures were relaxed again at a k-point where that band lies 1.12 eV higher. The lowest structure that kept those electrons localised was relaxed in r²SCAN at the usual k-point, and kept them there too.", "These further numbers aren't settled. A state at a charge of 0 isn't counted, since some of the charge is in a band. If it is counted, then by HSE06's own states, at +1, 0 and −1, (+1/0) lies 0.50 eV inside the conduction band. The energy of so spread an electron depends on the cell. At its one k-point, the perfect crystal's lowest empty level lies 0.98 eV above the conduction-band bottom, and the electron gains up to 0.18 eV by exchange with itself.", "A shallow level's depth isn't the hybrid's own, since the model takes its mass and permittivity from the study in r²SCAN. HSE06 often makes so wide a gap too narrow, by a few tenths of an eV or, in the widest, by over 2 eV, so levels may lie further from one edge or both than is given, and one just inside the true gap may be missed.", "The functionals r²SCAN, HSE06 and DD-RSH-CAM agree that this defect can turn positive (a donor level), and that it is stable at a charge of +1 and 0. A level counts here however deep it is, and needn't dope the crystal. The one level that can be compared is (+1/0): r²SCAN, HSE06 and DD-RSH-CAM make it shallow by the same hydrogen-like model, and differ by under 1% of the gap. These results aren't independent: each hybrid starts from r²SCAN's structures and spins and tries no other charge, and r²SCAN takes HSE06's band edges.", "Across a series of dopants on In's site in this crystal, r²SCAN, HSE06 and DD-RSH-CAM only partly agree on the trend of the levels that all three give as values. Among 10 dopants, 23 pairs of those levels have the same charges and lie at least 5% of the gap apart in some functional, and all three put 18 of these pairs in the same order. That leaves out any level that one of them doesn't settle, on which they may agree less. On whether a dopant can turn positive, negative, both or neither anywhere in the gap, they agree for 10 of the 11 whose stable charges all three give."]}, "run_times": {"this_property": ["Our DFT code, r²SCAN single point (7 atoms, 121 k-points): 4 s on 4 vCPUs (AMD EPYC).", "Our DFT code, HSE06 single point with band energies (7 atoms, 121 k-points, bands at 3 k-points): 31 s on 16 vCPUs (AMD EPYC).", "Our DFT code, r²SCAN single point with band energies (7 atoms, 432 k-points, bands at 4 k-points): 5 s on 4 vCPUs (AMD EPYC).", "Our DFT code, r²SCAN DFPT Γ-point phonons, permittivity and Born charges with their ground state (7 atoms, 256 k-points, further k-points of its own for the field's response): 15 s on 16 vCPUs (AMD EPYC).", "pydefect, finite-size charge corrections, 17 runs: 2 to 3 s each on 4 vCPUs (Intel Xeon), summing to 37 s.", "Its runs, timed or not, include those on the perfect crystal, and the semilocal search for the defect's structures."]}}